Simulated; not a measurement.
{"formula": "MnFe2O4", "space_group": "Fd-3m", "property": "relaxed structure and ground state", "method": {"name": "r²SCAN", "program": "dft", "in_general": "The crystal is relaxed with density functional theory in a plane-wave PAW code, using r²SCAN, a meta-GGA functional, with spin. DFT starts from a learned potential's guess (PET-MAD or PET-OMat) where that lies near the starting structure, and from the starting structure too where the guess goes far. A few collinear magnetic orders are tried wherever a moment survives, and the relaxation keeps the starting symmetry unless such an order lowers it. All this is at 0 K, for perfectly ordered crystals, without zero-point energy, spin–orbit coupling, a Hubbard U or long-range dispersion forces.", "caveats": ["The ground state's runs didn't search the filling of the open d or f shell, so a state of lower energy, perhaps with a gap, may have been missed.", "It is calculated as a normal spinel, with all the Mn on the tetrahedral sites. Real samples are partly inverted."]}, "structure": {"origin_choice": 2, "cell": {"a": 8.459}, "sites": [["Mn", "8a", 0.125, 0.125, 0.125], ["Fe", "16d", 0.5, 0.5, 0.5], ["O", "32e", 0.2591, 0.2591, 0.2591]], "relaxed_in": "r²SCAN", "starting_structure": "a measured one from the Crystallography Open Database", "before_relaxation": {"space_group": "Fd-3m", "origin_choice": 2, "cell": {"a": 8.498}, "sites": [["Mn", "8a", 0.125, 0.125, 0.125], ["Fe", "16d", 0.5, 0.5, 0.5], ["O", "32e", 0.2639, 0.2639, 0.2639]]}}, "values": {"volume_Å3_per_atom": 10.81, "density_g_per_cm3": 5.06, "formation_energy_eV_per_atom": -1.788, "cohesive_energy_eV_per_atom": 5.21, "band_gap_eV": 0.0, "magnetic_order": "ferrimagnetic", "net_spin_moment_μB_per_formula_unit": 5.0, "largest_atomic_spin_moment_μB": 3.86}, "measured": ["The calculation began from the structure of COD 1528316 (Antic et al., The Journal of Physical Chemistry B, 2004)."], "notes_on_the_results": {"notes": ["Relaxed MnFe₂O₄: space group Fd-3m, 14 atoms in the primitive cell, 10.81 Å³ per atom, 5.06 g/cm³", "Neighbours: Mn has 4 O at 1.97 Å [MnO₄ tetrahedron]. Fe has 6 O at 2.04 Å [FeO₆ octahedron, angles 86 to 94°]. O has 1 Mn at 1.97 Å and 3 Fe at 2.04 Å. The shortest Fe–Fe distance is 2.99 Å, Mn–Fe 3.51 Å and Mn–Mn 3.66 Å.", "Formation energy: −1.788 eV per atom, from antiferromagnetic δ-Mn (space group Im-3m, lower in r²SCAN than its usual form), ferromagnetic bcc Fe (space group Im-3m) and O₂ molecules.", "Cohesive energy: 5.21 eV per atom, from free atoms. The elements' own are Mn 3.23, Fe 4.67, O 2.84. The calculated values leave out spin–orbit coupling, which lowers the cohesive energy of this crystal by 0.02 eV per atom, to 5.19. That estimate has only the changes in the elements' own cohesive energies.", "Magnetism: ferrimagnetic, with a net moment of 5.00 μB per formula unit (μ₀M = 0.770 T). Spins are parallel out to 2.99 Å, and opposed in all of the Fe–Mn pairs at 3.51 Å and in none of the Mn–Mn pairs at 3.66 Å. The moments within atomic spheres, whose radii are about 0.4 of each atom's shortest bond and so grow with it, are Mn −3.68, Fe 3.86, O 0.26 μB.", "This is the lowest state found from ten collinear starts. On the structure relaxed from parallel spins, rougher runs with fewer k-points give the states these energies in meV per Mn or Fe atom, by the share of pairs that are opposed: this order (none of Fe–Fe at 3.03 Å, all of Fe–Mn at 3.55 Å and none of Mn–Mn at 3.71 Å), −243; half of Fe–Fe at 3.03 Å, 3/4 of Fe–Mn at 3.55 Å and none of Mn–Mn at 3.71 Å, −199; 2/3 of Fe–Fe at 3.03 Å, half of Fe–Mn at 3.55 Å and half of Mn–Mn at 3.71 Å, −160; parallel, 0. With each relaxed and with the full k-points, this state lies 288 meV per Mn or Fe atom below parallel spins. The list leaves out further states, from −156 up.", "Band gap (r²SCAN): none, or under 0.05 eV, as the valence and conduction bands touch or nearly do. The density of states at the Fermi level, averaged over about 0.1 eV, is 0.03 per eV per atom. Its spin polarisation is 100%, in favour of the minority spin. It is a half-metal: the majority spin has a gap of 3.90 eV, with the Fermi level 0.86 eV above the gap's lower edge."]}, "run_times": {"this_calculation": ["r²SCAN single point, 12 runs (14 atoms, spin-polarised): from 10 s to 50 s (both of those: 5×5×5 k-mesh, light settings) on 4 vCPUs, summing to 4.5 min.", "r²SCAN single point, 2 runs (28 atoms, 64 k-points, spin-polarised, light settings): 60 to 77 s each on 16 vCPUs (Intel Xeon).", "r²SCAN relaxation, 3 runs (14 atoms, spin-polarised): from 19 s (6×6×6 k-mesh, 4 steps) to 41 s (5×5×5 k-mesh, 7 steps) on 16 vCPUs (Intel Xeon), summing to 89 s.", "r²SCAN single point with band energies, 4 runs (14 atoms, 9×9×9 k-mesh, spin-polarised): from 19 s (bands at 177 k-points) to 52 s (bands at 68 k-points) on 16 vCPUs (Intel Xeon), summing to 2.2 min.", "Together these used 1.9 vCPU-hours."]}}